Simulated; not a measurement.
{"formula": "BP", "space_group": "F-43m", "property": "the electronic and static permittivities, Born charges and optical vibrations at Γ", "method": {"name": "the dielectric response, starting from the crystal as relaxed in r²SCAN+rVV10", "program": "our DFT code", "run_in": "r²SCAN+rVV10", "as_run": ["Our DFT code calculated the response to a field by perturbation theory in r²SCAN, and the vibrations at Γ from displacements in r²SCAN+rVV10, for the relaxed crystal."], "by_quantity": ["birefringence: r²SCAN, of the electrons alone, at long wavelengths; in size", "electronic permittivity: r²SCAN", "refractive index: r²SCAN, of the electrons alone, at long wavelengths"], "in_general": "Perturbation theory gives the electronic permittivity and, except in most magnets, the Born charges. Where it can't take the ground state's functional, another stands in. Harmonic vibrations give the ions' part. Against measurements, r²SCAN's electronic permittivity was typically 5% off (HSE06's 2%), at worst 31% high or 66% low, and the top frequency 3%. Across 120 crystals, r²SCAN's static permittivity was typically 4% off below 20, and 21% above. Our DFT code gives the electrons' response and force constants. A repeat uses VASP. Our own scripts take slopes where runs give only forces or Berry phases, impose symmetry and sum rules, find the modes, and apply Gonze and Lee's formulas."}, "notes": ["Our DFT code calculated the response to a field by perturbation theory in r²SCAN, and the vibrations at Γ from displacements in r²SCAN+rVV10, for the relaxed crystal."], "values": {"electronic_permittivity": "8.74 (in r²SCAN)", "static_permittivity": 8.8, "refractive_index": "2.956 (in r²SCAN)", "birefringence": "0 (in r²SCAN)", "lowest_optical_vibration_at_Γ_in_cm⁻¹": 822, "highest_vibration_at_Γ_without_the_longitudinal_shift_in_cm⁻¹": 822, "highest_vibration_at_Γ_with_the_longitudinal_shift_in_cm⁻¹": 826}, "structure": {"cell": {"a": 4.531}, "sites": [["B", "4a", 0, 0, 0], ["P", "4c", 0.25, 0.25, 0.25]], "relaxed_in": "r²SCAN+rVV10", "starting_structure": "a measured one from the Crystallography Open Database"}, "notes_on_the_results": {"notes": ["Electronic permittivity ε∞, with the ions held: 8.74. Well below the gap and above the vibrations, the mean gives a refractive index of 2.956.", "Born charges in e, as means over directions: B −0.47, P +0.47.", "Static permittivity, with the ions free and the cell held: 8.83. The ions' part comes from the vibration at 822 cm⁻¹, whose kinetic energy is 74% B and 26% P.", "Optical vibrations at Γ, without the longitudinal shift, in cm⁻¹: 822* (×3). Those marked * are infrared-active. With the field that a long polar wave brings, the highest frequency in any direction is 826 cm⁻¹."]}, "run_times": {"this_calculation": ["Our DFT code, r²SCAN+rVV10 finite-difference Γ-point phonons with their ground state (2 atoms, 7×7×7 k-mesh): 7 s on 4 vCPUs (Intel Xeon).", "Our DFT code, r²SCAN DFPT permittivity and Born charges with their ground state (2 atoms, 7×7×7 k-mesh, 8×8×8 k-mesh for the field's response in a reduced basis): 7 s on 4 vCPUs (Intel Xeon).", "Together these used 56 vCPU-seconds."]}}